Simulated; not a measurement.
{"material": "amorphous SiO₂/largely crystalline HfO₂ with an oxide layer of 75% P and 25% Nd", "family": "dipole layers between amorphous silica and largely crystalline hafnia", "design": {"dopant": "P", "codopant": "Nd", "share": 25}, "added_cations_1e14_per_cm2": {"Nd": 1.81, "P": 5.44}, "method": "Learned potentials made this structure. NEP89 quenched the two films, and PET-MAD relaxed them, and then, with every mass set to 25 u, melted the middle of the stack at 5000 K, held it at 3200 K for 4.5 ps, cooled it to 1400 K in 9 ps and then to 100 K, and relaxed it. r²SCAN in our DFT code at 500 eV (PAW, Γ point, dipole correction) then relaxed it for up to 12 steps, towards 0.12 eV/Å. Atoms tagged 0 stayed where the potentials put them, and those tagged 2 moved as one body. The undoped stacks' and crystalline oxides' values were calculated beforehand in our DFT code, with the same PAW files. A threshold shift is the vacuum step of a blank, which is the same stack with a layer of HfO₂, less this stack's. The learned potential is poor for open 4f shells, so it melted La in place of Nd, and only the DFT relaxation tells the two apart. There Nd is trivalent, with its 4f electrons held in the core, so their levels are left out of the gap. In trials with P alone, no chain of bonds joined the silica to the hafnia in 3 of 16 cells. The shift of such a cell is that of two separate faces with the oxide between them, and not of a bonded gate stack.", "check_against_measurements": "This method missed its check: for six elements, differences between mean shifts were 0.32 V off, where 0.25 was allowed and predicting no change gives 0.44. That supports a large change's direction, and not its size. The other quantities are unchecked. No measured shift was compared for Nd. No measured shift was compared for P.", "limits": "There is no silicon channel, gate metal or fixed charge, and the layer was put at the interface by hand. The potentials have no explicit long-range electrostatics. PET-MAD's energies favour large dipoles more than r²SCAN's do, so it probably exaggerates differences between layers. The slab's free faces can set its gap. The melt's height is fixed by an assumed volume for each oxide, which the added thickness mostly repeats.", "note": "This is one small glass. Its step scatters from glass to glass by 0.6 to 1.2 V, depending on the layer, so only the mean of many is a prediction. A state's shares are as our DFT code divides it among the atoms, and another division would give other shares.", "caution": "Some of these results are doubtful; see the notes after them.", "zero_of_the_shifts": "The blank only adds HfO₂ to HfO₂, which should shift nothing, yet its vacuum step lies 0.26 ± 0.05 V from that of the stack with no layer, for an unknown cause. So the zero of these shifts is unsure by about that much, and those from the blank were mostly more negative than the measured ones.", "threshold_shift_of_all_cells_V": {"mean": -0.706, "standard_error": 0.099, "cells": 126, "mean_from_the_stack_with_no_layer": -0.432}, "r2SCAN": {"vacuum_step_hafnia_less_silica_eV": -1.613, "slab_gap_eV": 4.285, "highest_filled_state_shares": {"O": 0.94, "Si": 0.0, "Hf": 0.04, "Nd": 0.02, "P": 0.0}, "lowest_empty_state_shares": {"O": 0.39, "Si": 0.0, "Hf": 0.61, "Nd": 0.0, "P": 0.0}, "threshold_shift_V": 0.02, "largest_force_left_eV_per_angstrom": 0.103, "dopants": {"Nd": {"effective_coordination_number": 4.66, "oxygen_bond_angstrom": 2.357, "share_of_its_oxygens_on_Si": 0.3, "share_of_its_oxygens_on_Hf": 0.4}, "P": {"effective_coordination_number": 3.92, "oxygen_bond_angstrom": 1.538, "share_of_its_oxygens_on_Si": 0.0, "share_of_its_oxygens_on_Hf": 0.77}}, "Si_O_Si_bridges": 47, "oxygens_on_one_Si": 2, "O_O_bonds": 0}, "structure_from_the_learned_potentials": {"cell_angstrom": [10.5, 10.5, 30.0], "elements": "O O O Si O O Si O O Si Si Si O O Si Si O Si O Si O Si Si Si O O Si O Si O O O Si Si O O Si O O Si O O Si O O O O O O O O O O Si O Si Si O O Si O O O O O O O O Si O O O O O O O Hf Hf Hf Hf Hf Hf O Hf O Hf O O O O Hf O Hf O O O Hf O O Hf O O O O O O Hf Hf O O O O Hf Hf O O O O O O O O O O Hf O O O O O Hf Hf Hf Hf O Hf O Hf O O O O O Hf O Nd Nd O P O O O P P P O P O O O O O O O O O P O O O", "tags": "10010000100000111011110111110010001010000100001011110011000110000111010121122221211111121222112222112211111121212121211121222121221122221212122111111111111111111111111111", "positions_angstrom": [[5.924, 8.145, 12.592], [1.394, 6.51, 7.389], [8.62, 4.161, 5.132], [0.42, 6.554, 10.99], [8.257, 10.079, 8.671], [5.277, 7.773, 5.603], [3.845, 8.242, 6.171], [9.301, 0.424, 6.57], [5.029, 8.372, 10.094], [4.896, 7.31, 8.882], [1.675, 0.043, 8.757], [8.517, 4.153, 8.26], [9.757, 8.275, 7.303], [2.667, 0.768, 7.72], [8.378, 9.954, 10.337], [7.021, 2.255, 11.002], [5.677, 2.363, 11.922], [6.628, 7.547, 6.457], [4.25, 5.964, 9.559], [2.711, 0.215, 11.776], [4.04, 2.229, 9.871], [7.366, 7.574, 12.129], [4.367, 3.67, 6.174], [4.627, 8.303, 11.674], [10.004, 3.904, 17.05], [9.818, 5.508, 11.588], [8.343, 4.959, 11.16], [0.558, 7.82, 12.014], [2.022, 5.938, 6.006], [6.277, 7.185, 8.024], [7.801, 8.525, 10.855], [3.202, 4.806, 6.04], [3.911, 0.792, 6.71], [8.727, 9.536, 7.221], [6.541, 2.598, 9.476], [3.847, 7.892, 7.775], [0.088, 9.345, 12.397], [3.892, 2.138, 5.752], [4.679, 3.568, 7.764], [0.535, 7.675, 8.11], [0.061, 2.708, 6.3], [8.051, 3.397, 11.551], [7.195, 4.681, 5.802], [7.486, 8.92, 6.39], [1.434, 8.998, 8.353], [0.747, 5.16, 5.29], [8.339, 7.542, 13.369], [3.81, 9.864, 5.929], [10.497, 7.121, 9.535], [7.611, 0.75, 10.974], [9.859, 9.983, 11.072], [3.117, 1.729, 12.199], [7.202, 4.192, 7.34], [10.064, 4.243, 5.951], [7.204, 6.008, 11.633], [3.412, 5.709, 10.949], [5.148, 2.332, 8.692], [7.341, 6.294, 5.741], [0.371, 0.977, 8.556], [4.165, 2.695, 11.422], [2.221, 0.095, 10.257], [2.702, 7.331, 5.417], [9.688, 4.899, 7.403], [8.979, 2.593, 8.376], [5.714, 4.137, 5.324], [1.802, 5.73, 10.79], [3.828, 4.271, 11.578], [8.293, 4.999, 9.563], [9.943, 1.676, 7.425], [3.726, 6.973, 11.918], [5.21, 1.019, 7.706], [1.463, 10.262, 12.714], [9.969, 0.818, 24.868], [1.467, 3.911, 18.904], [1.713, 1.092, 19.577], [1.22, 3.211, 22.852], [2.972, 4.629, 23.334], [1.219, 1.966, 24.44], [8.225, 7.211, 24.443], [9.774, 5.866, 19.472], [6.471, 4.63, 23.333], [8.203, 3.109, 20.55], [2.505, 6.884, 17.727], [8.179, 8.36, 20.754], [0.769, 9.118, 19.114], [1.576, 3.616, 16.943], [6.774, 6.898, 21.048], [8.231, 8.46, 22.861], [8.09, 4.653, 19.213], [1.221, 5.739, 23.053], [9.972, 9.875, 23.346], [1.223, 8.46, 22.86], [1.172, 3.046, 20.756], [9.812, 7.137, 21.062], [9.975, 8.507, 24.823], [2.971, 8.509, 24.816], [8.221, 1.964, 24.438], [2.969, 3.261, 24.808], [4.782, 2.448, 16.384], [6.777, 6.159, 18.405], [9.97, 3.26, 24.814], [4.72, 0.49, 23.05], [10.003, 9.652, 21.256], [8.385, 7.25, 19.008], [6.351, 9.553, 21.183], [3.146, 7.285, 20.711], [5.115, 7.819, 20.744], [3.011, 5.629, 19.422], [4.722, 5.743, 23.045], [8.506, 2.187, 15.997], [6.468, 3.26, 24.804], [1.181, 6.253, 19.896], [2.969, 9.877, 23.342], [6.194, 10.43, 19.064], [2.976, 6.066, 24.862], [6.438, 4.059, 21.231], [8.223, 0.487, 23.054], [10.012, 4.348, 21.052], [7.156, 0.615, 17.3], [3.034, 4.332, 21.06], [2.97, 0.82, 24.864], [10.47, 6.512, 17.568], [1.218, 0.488, 23.055], [4.718, 3.217, 22.85], [6.47, 9.878, 23.342], [6.662, 1.712, 20.299], [6.472, 6.067, 24.861], [5.77, 8.511, 18.94], [8.226, 3.211, 22.852], [8.223, 5.74, 23.05], [10.088, 0.172, 19.496], [4.983, 2.748, 20.843], [4.719, 1.966, 24.434], [4.724, 7.213, 24.44], [9.971, 6.065, 24.866], [9.972, 4.626, 23.338], [4.649, 3.092, 18.876], [1.222, 7.212, 24.444], [6.077, 4.403, 17.272], [6.473, 8.509, 24.814], [2.68, 9.806, 21.139], [4.722, 8.465, 22.858], [6.468, 0.82, 24.862], [1.165, 8.093, 20.749], [8.208, 9.953, 19.402], [8.988, 6.718, 15.286], [1.012, 10.319, 15.34], [9.098, 4.272, 14.701], [3.84, 1.113, 16.559], [4.944, 6.083, 19.301], [8.815, 2.005, 18.591], [10.0, 9.528, 13.886], [2.899, 0.655, 20.455], [8.523, 1.248, 17.291], [4.817, 3.634, 17.45], [3.904, 9.68, 12.066], [1.311, 6.744, 16.809], [4.342, 0.682, 19.96], [2.945, 1.855, 21.432], [4.575, 0.249, 17.536], [1.467, 5.433, 15.953], [0.446, 2.531, 15.349], [2.506, 1.774, 17.069], [10.012, 1.862, 20.746], [7.275, 6.686, 16.613], [1.042, 7.923, 15.863], [9.623, 3.294, 15.688], [3.444, 0.446, 15.27], [9.752, 0.312, 17.164], [3.522, 4.441, 17.24]]}, "structure_after_r2SCAN": {"cell_angstrom": [10.5, 10.5, 30.0], "elements": "O O O Si O O Si O O Si Si Si O O Si Si O Si O Si O Si Si Si O O Si O Si O O O Si Si O O Si O O Si O O Si O O O O O O O O O O Si O Si Si O O Si O O O O O O O O Si O O O O O O O Hf Hf Hf Hf Hf Hf O Hf O Hf O O O O Hf O Hf O O O Hf O O Hf O O O O O O Hf Hf O O O O Hf Hf O O O O O O O O O O Hf O O O O O Hf Hf Hf Hf O Hf O Hf O O O O O Hf O Nd Nd O P O O O P P P O P O O O O O O O O O P O O O", "tags": "10010000100000111011110111110010001010000100001011110011000110000111010121122221211111121222112222112211111121212121211121222121221122221212122111111111111111111111111111", "positions_angstrom": [[5.969, 8.157, 12.549], [1.394, 6.51, 7.389], [8.62, 4.161, 5.132], [0.459, 6.535, 10.978], [8.257, 10.079, 8.671], [5.277, 7.773, 5.603], [3.845, 8.242, 6.171], [9.301, 0.424, 6.57], [4.954, 8.375, 10.098], [4.896, 7.31, 8.882], [1.675, 0.043, 8.757], [8.517, 4.153, 8.26], [9.757, 8.275, 7.303], [2.667, 0.768, 7.72], [8.328, 9.935, 10.318], [7.013, 2.252, 11.005], [5.668, 2.335, 11.923], [6.628, 7.547, 6.457], [4.286, 5.948, 9.561], [2.676, 0.175, 11.769], [4.039, 2.2, 9.862], [7.382, 7.616, 11.967], [4.367, 3.67, 6.174], [4.616, 8.27, 11.692], [10.455, 4.154, 16.798], [9.853, 5.481, 11.555], [8.364, 4.949, 11.163], [0.657, 7.778, 12.027], [2.022, 5.938, 6.006], [6.277, 7.185, 8.024], [7.645, 8.502, 10.617], [3.202, 4.806, 6.04], [3.911, 0.792, 6.71], [8.727, 9.536, 7.221], [6.535, 2.611, 9.482], [3.847, 7.892, 7.775], [0.015, 9.232, 12.462], [3.892, 2.138, 5.752], [4.679, 3.568, 7.764], [0.535, 7.675, 8.11], [0.061, 2.708, 6.3], [8.047, 3.393, 11.558], [7.195, 4.681, 5.802], [7.486, 8.92, 6.39], [1.434, 8.998, 8.353], [0.747, 5.16, 5.29], [8.59, 7.814, 12.957], [3.81, 9.864, 5.929], [10.508, 7.124, 9.541], [7.6, 0.746, 10.968], [9.751, 9.874, 11.162], [3.098, 1.688, 12.18], [7.202, 4.192, 7.34], [10.064, 4.243, 5.951], [7.237, 6.006, 11.657], [3.441, 5.678, 10.944], [5.148, 2.332, 8.692], [7.341, 6.294, 5.741], [0.371, 0.977, 8.556], [4.156, 2.655, 11.414], [2.223, 0.064, 10.248], [2.702, 7.331, 5.417], [9.688, 4.899, 7.403], [8.979, 2.593, 8.376], [5.714, 4.137, 5.324], [1.838, 5.72, 10.751], [3.822, 4.229, 11.568], [8.284, 4.99, 9.567], [9.943, 1.676, 7.425], [3.781, 6.903, 11.952], [5.21, 1.019, 7.706], [1.38, 10.276, 12.674], [10.34, 0.971, 24.36], [2.012, 4.067, 18.405], [2.094, 1.258, 19.06], [1.591, 3.364, 22.344], [3.344, 4.782, 22.826], [1.591, 2.119, 23.932], [8.597, 7.364, 23.935], [10.141, 6.033, 18.902], [6.843, 4.783, 22.825], [8.562, 3.3, 20.034], [2.942, 6.929, 17.282], [8.543, 8.508, 20.233], [1.15, 9.307, 18.603], [2.036, 3.819, 16.422], [7.132, 7.074, 20.586], [8.602, 8.613, 22.353], [8.437, 4.853, 18.728], [1.593, 5.892, 22.545], [10.344, 10.028, 22.838], [1.595, 8.613, 22.352], [1.549, 3.21, 20.243], [10.166, 7.288, 20.523], [10.347, 8.66, 24.315], [3.342, 8.662, 24.308], [8.592, 2.117, 23.93], [3.341, 3.414, 24.3], [5.26, 2.478, 15.948], [7.104, 6.352, 17.885], [10.342, 3.413, 24.306], [5.092, 0.643, 22.541], [10.381, 9.796, 20.752], [8.738, 7.412, 18.485], [6.717, 9.737, 20.678], [3.5, 7.437, 20.271], [5.481, 7.988, 20.257], [3.389, 5.794, 19.009], [5.094, 5.896, 22.537], [8.866, 2.556, 15.637], [6.84, 3.413, 24.296], [1.537, 6.414, 19.385], [3.341, 10.03, 22.834], [6.576, 10.602, 18.562], [3.347, 6.219, 24.354], [6.798, 4.22, 20.726], [8.595, 0.64, 22.546], [10.398, 4.504, 20.503], [7.552, 0.837, 16.812], [3.41, 4.488, 20.626], [3.342, 0.973, 24.356], [10.871, 6.824, 17.028], [1.59, 0.641, 22.547], [5.09, 3.37, 22.342], [6.842, 10.031, 22.834], [7.0, 1.916, 19.744], [6.844, 6.22, 24.353], [6.182, 8.671, 18.461], [8.598, 3.364, 22.344], [8.595, 5.893, 22.542], [10.458, 0.354, 19.025], [5.322, 2.947, 20.314], [5.091, 2.119, 23.926], [5.096, 7.366, 23.932], [10.343, 6.218, 24.358], [10.344, 4.779, 22.83], [4.891, 3.395, 18.363], [1.594, 7.365, 23.936], [6.496, 4.512, 16.8], [6.845, 8.662, 24.306], [3.063, 9.974, 20.62], [5.094, 8.618, 22.35], [6.84, 0.973, 24.354], [1.517, 8.252, 20.239], [8.59, 10.126, 18.904], [9.334, 7.17, 14.952], [1.411, 10.437, 15.118], [9.43, 4.756, 14.541], [4.238, 1.209, 16.085], [5.307, 6.27, 18.838], [9.164, 2.22, 18.169], [10.145, 9.404, 14.039], [3.272, 0.829, 19.947], [8.892, 1.521, 16.839], [5.211, 3.77, 16.891], [3.829, 9.609, 12.108], [1.768, 6.93, 16.325], [4.716, 0.885, 19.462], [3.3, 2.009, 20.945], [4.925, 0.325, 17.083], [1.838, 5.647, 15.451], [0.762, 2.919, 14.926], [2.899, 1.916, 16.544], [10.406, 2.014, 20.278], [7.535, 6.947, 16.123], [1.69, 8.184, 15.461], [9.988, 3.685, 15.405], [3.819, 0.516, 14.819], [10.146, 0.611, 16.693], [3.976, 4.533, 16.422]]}, "notes_on_the_results": {"known_limit": "Where our DFT code holds a lanthanide's 4f shell in the core, it uses pslibrary's PAW files with an added f projector. That projector was set by agreement with VASP, so a repeat in VASP isn't wholly independent. "}, "run_times": ["melt and quench of 2 cells with the learned potential PET-MAD, 64 runs (170 atoms): 2,519 to 5,143 s each on 4 vCPUs (AMD EPYC, Intel Xeon).", "r²SCAN relaxation in our DFT code, 127 runs (170 atoms): 147 to 1,183 s each on 16 vCPUs (AMD EPYC, Intel Xeon).", "HSE06 single point in our DFT code, 4 runs (170 atoms): 701 to 963 s each on 16 vCPUs (Intel Xeon).", "r²SCAN relaxation in our DFT code (170 atoms): 905 s on 16 vCPUs (Intel Xeon)."]}